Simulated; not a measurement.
{"formula": "PdTe2Se", "space_group": "P-1", "property": "band gap", "method": {"name": "HSE06, without phonons or spin–orbit coupling, but for the values that name the coupling", "program": "dft", "known_error": "In our tests HSE06 closed several narrow gaps, of up to 0.3 eV, and an optical one of 0.75 eV. A zero can also be false where the real crystal has a lower symmetry."}, "notes": ["The calculation keeps the crystal's symmetry, so it could miss a gap that needs orbitals or charges to order, or atoms to pair."], "values": {"band_gap_eV": 0.0, "band_gap_with_spin_orbit_eV": 0.0}, "structure": {"cell": {"a": 4.088, "b": 6.932, "c": 7.974, "alpha": 101.88, "beta": 92.6, "gamma": 92.51}, "sites": [["Pd", "1a", 0, 0, 0], ["Pd", "1e", 0.5, 0.5, 0], ["Te", "2i", 0.0037, 0.3711, 0.1722], ["Te", "2i", 0.4587, 0.129, 0.8175], ["Se", "2i", 0.0934, 0.168, 0.5386]], "relaxed_in": "r²SCAN+rVV10", "starting_structure": "a calculated one from the Alexandria database"}, "ground_state": {"method": "r²SCAN+rVV10", "program": "dft", "energy_above_hull_meV_per_atom": 104, "band_gap_eV": 0.0, "band_gap_with_spin_orbit_eV": 0.0, "magnetic_order": "none"}, "notes_on_the_results": {"notes": ["When HSE06 is made self-consistent with spin–orbit coupling, there is still no gap."]}, "run_times": {"this_property": ["HSE06 single point with band energies (8 atoms, 72 k-points, bands at 10 k-points): 49 s on 16 vCPUs (Intel Xeon).", "HSE06 single point (8 atoms, 72 k-points): 32 s on 16 vCPUs (Intel Xeon).", "r²SCAN+SOC single point with band energies (8 atoms, 140 k-points, with a search for the band edges over many further k-points): 22 s on 16 vCPUs (AMD EPYC).", "HSE06+SOC single point with band energies (8 atoms, 72 k-points, bands at 3 k-points): 4.8 min on 32 vCPUs (Intel Xeon).", "r²SCAN single point (8 atoms, 48 k-points): 22 s on 4 vCPUs (Intel Xeon).", "r²SCAN single point (8 atoms, 420 k-points): 67 s on 16 vCPUs (Intel Xeon).", "r²SCAN single point with band energies (8 atoms, 240 k-points, bands at 553 k-points): 50 s on 16 vCPUs (Intel Xeon).", "Together these used 3.6 vCPU-hours."]}}